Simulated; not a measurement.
{"formula": "ZnS", "space_group": "F-43m", "property": "sound speeds, the Debye temperature, and rough estimates of the thermal conductivity", "method": {"name": "Christoffel's equation for sound, starting from the crystal as relaxed in revTPSS", "program": "VASP 6.6.1", "run_in": "revTPSS", "by_quantity": ["Debye temperature, longitudinal speed of sound, transverse speed of sound: revTPSS, from the elastic constants"], "in_general": "The elastic constants, from strained cells in the ground state's own method, give the speeds and the Debye temperature. Cahill's model gives the conductivity of a glass, and Slack's formula a rough one for the crystal, with no scattering calculated and the anharmonicity guessed from Poisson's ratio. In our test on 51 measured crystals, with r²SCAN's elastic constants, Slack's was typically off by a factor of 2.6, either way. The ground state's own program gives the stresses. Our own scripts fit the elastic constants to them, and apply the published formulas."}, "structure": {"cell": {"a": 5.413}, "sites": [["Zn", "4a", 0, 0, 0], ["S", "4c", 0.25, 0.25, 0.25]], "relaxed_in": "revTPSS", "starting_structure": "a measured one from the Crystallography Open Database"}, "values": {"longitudinal_sound_speed_of_a_polycrystal_in_km/s": 5.29, "shear_sound_speed_of_a_polycrystal_in_km/s": 2.77, "Debye_mean_of_the_sound_speeds_in_km/s": 3.06, "highest_sound_speed_in_any_direction_in_km/s": 5.68, "lowest_sound_speed_in_any_direction_in_km/s": 2.14, "acoustic_impedance_of_a_polycrystal_in_MRayl": 21.6, "Debye_temperature_from_the_elastic_constants_in_K": 337, "least_lattice_thermal_conductivity_at_300_K_by_Cahill's_model_in_W/(m_K)": 0.75, "lattice_thermal_conductivity_at_300_K_by_Slack's_formula_in_W/(m_K)": 9.6}, "notes_on_the_results": {"notes": ["Sound, from the elastic constants by VASP's revTPSS: in a polycrystal 5.29 km/s lengthwise and 2.77 in shear, from a bulk modulus of 72.5 GPa, a shear modulus of 31.4 GPa and a density of 4.08 g/cm³. Its acoustic impedance is 21.6 MRayl.", "The three waves' speeds in km/s are 4.89, 3.30 and 3.30 along a. Over all directions they range from 2.14 to 5.68.", "Debye temperature: 337 K, from a mean speed of 3.06 km/s, which is over the single crystal's directions and weights the slowest waves most.", "Cahill's model gives 0.75 W/(m K) at 300 K for the conductivity that its lattice would have as a glass, which is roughly the least that it could have.", "Slack's formula gives 9.6 W/(m K) at 300 K, for 2 atoms in the primitive cell and a Grüneisen parameter of 1.84, which is only guessed from Poisson's ratio, 0.31. No scattering of phonons was calculated."]}, "run_times": {"this_calculation": ["The learned potential PET-OMat, finite-difference Hessian to precondition DFT's relaxation, 2 runs (2 atoms): 10 s each on 4 vCPUs (AMD EPYC).", "VASP, revTPSS relaxation in a fixed cell for the elastic constants, 2 runs (2 atoms, 432 k-points): 40 s (2 steps) and 56 s (3 steps) on 4 vCPUs (Intel Xeon).", "Together these used 7.7 vCPU-minutes."]}}